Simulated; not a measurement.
{"material": "amorphous SiO₂/largely crystalline HfO₂ with an oxide layer of 75% Al and 25% Po", "family": "dipole layers between amorphous silica and largely crystalline hafnia", "design": {"dopant": "Po", "codopant": "Al", "share": 75}, "added_cations_1e14_per_cm2": {"Al": 5.44, "Po": 1.81}, "method": "Learned potentials made this structure. NEP89 quenched the two films, and PET-MAD relaxed them, and then, with every mass set to 25 u, melted the middle of the stack at 5000 K, held it at 3200 K for 4.5 ps, cooled it to 1400 K in 9 ps and then to 100 K, and relaxed it. r²SCAN at 500 eV (PAW, Γ point, dipole correction) then relaxed it for up to 12 steps, towards 0.12 eV/Å. Atoms tagged 0 stayed where the potentials put them, and those tagged 2 moved as one body. The undoped stacks' and crystalline oxides' values were calculated beforehand in the DFT code, with the same PAW files. A threshold shift is the vacuum step of a blank, which is the same stack with a layer of HfO₂, less this stack's.", "check_against_measurements": "This method missed its check: for six elements, differences between mean shifts were 0.32 V off, where 0.25 was allowed and predicting no change gives 0.44. That supports a large change's direction, and not its size. The other quantities are unchecked. Measured with Al alone, in other stacks: +40 mV for each 10¹⁴/cm² (Suarez-Segovia et al., IEEE Electron Device Letters), and +0.12 V for 0.56 nm of its oxide (Zheng et al., IEEE Transactions on Electron Devices, 2022). No measured shift was compared for Po.", "limits": "There is no silicon channel, gate metal or fixed charge, and the layer was put at the interface by hand. The potentials have no explicit long-range electrostatics. PET-MAD's energies favour large dipoles more than r²SCAN's do, so it probably exaggerates differences between layers. The slab's free faces can set its gap. The melt's height is fixed by an assumed volume for each oxide, which the added thickness mostly repeats.", "note": "This is one small glass. Its step scatters from glass to glass by 0.6 to 1.2 V, depending on the layer, so only the mean of many is a prediction. A state's shares are as the DFT code divides it among the atoms, and another division would give other shares.", "zero_of_the_shifts": "The blank only adds HfO₂ to HfO₂, which should shift nothing, yet its vacuum step lies 0.26 ± 0.05 V from that of the stack with no layer, for an unknown cause. So the zero of these shifts is unsure by about that much, and those from the blank were mostly more negative than the measured ones.", "threshold_shift_of_all_cells_V": {"mean": -0.368, "standard_error": 0.079, "cells": 126, "mean_from_the_stack_with_no_layer": -0.106}, "r2SCAN": {"vacuum_step_hafnia_less_silica_eV": -0.301, "slab_gap_eV": 3.028, "highest_filled_state_shares": {"Si": 0.0, "O": 0.95, "Hf": 0.05, "Po": 0.0, "Al": 0.0}, "lowest_empty_state_shares": {"Si": 0.02, "O": 0.45, "Hf": 0.04, "Po": 0.49, "Al": 0.01}, "threshold_shift_V": -0.66, "largest_force_left_eV_per_angstrom": 0.109, "dopants": {"Al": {"effective_coordination_number": 4.03, "oxygen_bond_angstrom": 1.789, "share_of_its_oxygens_on_Si": 0.33, "share_of_its_oxygens_on_Hf": 0.5}, "Po": {"effective_coordination_number": 4.24, "oxygen_bond_angstrom": 2.164, "share_of_its_oxygens_on_Si": 0.33, "share_of_its_oxygens_on_Hf": 0.56}}, "Si_O_Si_bridges": 43, "oxygens_on_one_Si": 9, "O_O_bonds": 0}, "structure_from_the_learned_potentials": {"cell_angstrom": [10.5, 10.5, 28.0], "elements": "Si O Si O O Si Si O Si O O O O Si O Si O O O O Si O Si O O Si Si Si O O O O Si O O Si O O O Si O O O Si O Si O O O O O O O Si Si O O O O O O O Si Si Si O Si O O Si O O Hf Hf Hf Hf Hf O O O Hf Hf O Hf Hf O O O O O O Hf O O O O O O Hf Hf O Hf O O O O O O Hf O O O Hf O Hf O Hf Hf O O O O O Hf O Hf O O O O O Hf Hf O Hf Hf O O O O O O O O Po Al Al O O Al Al O O O O O O Al O O O O Po Al O", "tags": "111100101001000000000101111000010101001010100010101100110001111111110011222122222111221121121212111112121112121222121121221212121221122121112122111111111111111111111", "positions_angstrom": [[7.167, 4.774, 8.844], [5.623, 2.254, 11.747], [0.724, 1.722, 11.013], [10.01, 0.955, 11.801], [0.617, 8.298, 5.507], [5.634, 7.336, 8.187], [6.186, 1.607, 13.125], [6.863, 6.361, 8.637], [7.884, 7.809, 12.478], [8.092, 10.269, 7.583], [0.619, 5.64, 5.642], [4.999, 8.091, 9.458], [3.835, 1.949, 5.016], [0.667, 4.243, 6.473], [4.625, 6.351, 7.361], [8.202, 0.136, 5.989], [4.425, 3.103, 7.258], [7.179, 9.641, 5.177], [0.771, 4.534, 8.071], [8.822, 2.155, 8.217], [4.677, 1.736, 8.096], [6.049, 3.968, 9.666], [8.435, 2.931, 6.85], [4.465, 7.014, 15.006], [5.99, 2.495, 14.401], [3.124, 5.608, 11.221], [4.965, 3.166, 10.58], [1.352, 7.004, 6.103], [7.817, 1.752, 5.866], [5.42, 7.312, 5.015], [9.778, 3.491, 6.15], [3.96, 9.738, 11.454], [3.579, 0.453, 5.659], [0.173, 3.158, 10.408], [2.006, 3.444, 6.04], [3.773, 8.499, 10.45], [9.753, 10.49, 5.508], [1.272, 7.04, 7.736], [3.602, 7.158, 11.371], [5.799, 8.831, 5.581], [1.862, 2.024, 12.085], [2.869, 7.014, 5.554], [4.144, 4.361, 11.288], [7.788, 0.97, 8.632], [6.238, 1.427, 8.42], [0.658, 9.84, 6.004], [8.532, 4.56, 9.666], [2.009, 0.063, 5.45], [0.073, 6.0, 10.049], [0.725, 9.852, 7.613], [10.44, 8.722, 9.84], [10.218, 10.41, 14.393], [3.978, 0.544, 7.238], [3.627, 3.347, 5.862], [10.119, 7.509, 10.855], [2.502, 8.883, 9.469], [5.976, 8.555, 7.174], [4.214, 4.76, 5.263], [7.401, 4.099, 7.373], [0.472, 7.56, 12.178], [8.533, 7.271, 11.041], [4.122, 2.164, 9.584], [9.761, 4.463, 10.67], [1.261, 5.848, 8.84], [8.509, 0.366, 11.714], [5.599, 0.122, 13.457], [1.112, 9.676, 9.188], [9.441, 4.667, 12.187], [4.566, 9.791, 5.099], [4.319, 6.324, 5.759], [6.346, 7.562, 12.863], [2.591, 5.593, 9.653], [6.905, 4.536, 21.453], [9.493, 2.783, 22.552], [4.242, 9.785, 22.544], [0.279, 8.909, 15.485], [9.495, 9.782, 22.549], [8.346, 1.036, 22.977], [5.496, 6.284, 20.969], [2.774, 6.285, 21.164], [1.659, 4.536, 21.456], [5.585, 6.211, 18.79], [4.42, 4.599, 18.258], [0.642, 2.924, 18.559], [9.492, 6.281, 22.551], [5.536, 4.538, 22.928], [1.43, 8.049, 19.388], [5.615, 4.59, 15.659], [0.286, 8.038, 22.918], [2.52, 5.5, 16.525], [1.809, 7.88, 14.5], [1.659, 8.036, 21.448], [0.359, 5.486, 14.499], [8.344, 4.536, 22.98], [4.394, 2.208, 17.168], [0.285, 4.531, 22.925], [9.421, 2.021, 18.408], [1.412, 1.069, 19.295], [2.931, 0.753, 16.764], [3.1, 7.504, 16.414], [3.674, 10.454, 18.405], [6.908, 8.03, 21.449], [1.105, 7.627, 16.999], [2.772, 2.788, 21.168], [6.935, 2.829, 17.311], [0.301, 2.688, 14.511], [6.497, 1.029, 19.221], [0.247, 2.778, 20.97], [5.6, 2.956, 18.778], [8.026, 6.282, 21.158], [6.65, 7.998, 19.351], [5.493, 2.794, 20.968], [6.909, 1.036, 21.45], [2.772, 9.786, 21.156], [0.6, 9.787, 18.825], [5.535, 1.037, 22.917], [7.977, 1.039, 17.59], [5.369, 9.62, 18.795], [8.346, 8.028, 22.977], [1.449, 4.588, 19.386], [8.021, 2.787, 21.163], [3.095, 8.039, 22.975], [1.092, 10.27, 16.867], [4.242, 2.787, 22.554], [4.273, 7.686, 18.118], [1.656, 1.035, 21.45], [2.072, 5.396, 12.385], [3.095, 1.034, 22.975], [9.02, 8.233, 15.964], [0.244, 9.787, 20.964], [5.536, 8.036, 22.921], [8.109, 8.118, 17.679], [3.807, 3.974, 16.302], [3.095, 4.539, 22.985], [4.244, 6.286, 22.554], [0.595, 6.247, 18.473], [5.495, 9.781, 20.961], [8.283, 9.4, 12.311], [9.295, 6.881, 18.617], [0.111, 4.538, 17.212], [0.251, 6.281, 20.971], [7.831, 1.377, 12.849], [0.286, 1.03, 22.924], [8.018, 9.783, 21.168], [3.833, 9.675, 13.643], [1.936, 2.326, 13.787], [1.007, 4.211, 15.658], [8.066, 4.504, 14.793], [6.703, 6.661, 17.116], [1.29, 6.572, 13.397], [7.084, 3.238, 15.552], [8.306, 1.72, 15.651], [2.61, 3.684, 14.689], [3.622, 9.482, 15.922], [1.862, 2.638, 16.927], [6.699, 4.56, 19.372], [7.976, 0.544, 10.188], [9.244, 5.305, 13.803], [2.883, 0.932, 14.464], [6.725, 9.778, 17.33], [8.699, 6.975, 13.614], [1.128, 0.675, 9.827], [6.403, 6.408, 14.942], [9.532, 1.469, 14.454], [9.177, 9.827, 18.304]]}, "structure_after_r2SCAN": {"cell_angstrom": [10.5, 10.5, 28.0], "elements": "Si O Si O O Si Si O Si O O O O Si O Si O O O O Si O Si O O Si Si Si O O O O Si O O Si O O O Si O O O Si O Si O O O O O O O Si Si O O O O O O O Si Si Si O Si O O Si O O Hf Hf Hf Hf Hf O O O Hf Hf O Hf Hf O O O O O O Hf O O O O O O Hf Hf O Hf O O O O O O Hf O O O Hf O Hf O Hf Hf O O O O O Hf O Hf O O O O O Hf Hf O Hf Hf O O O O O O O O Po Al Al O O Al Al O O O O O O Al O O O O Po Al O", "tags": "111100101001000000000101111000010101001010100010101100110001111111110011222122222111221121121212111112121112121222121121221212121221122121112122111111111111111111111", "positions_angstrom": [[7.145, 4.777, 8.832], [5.649, 2.247, 11.653], [0.746, 1.82, 10.923], [10.007, 1.067, 11.663], [0.617, 8.298, 5.507], [5.634, 7.336, 8.187], [6.188, 1.711, 13.082], [6.863, 6.361, 8.637], [7.834, 7.933, 12.32], [8.092, 10.269, 7.583], [0.619, 5.64, 5.642], [5.004, 8.104, 9.444], [3.835, 1.949, 5.016], [0.667, 4.243, 6.473], [4.625, 6.351, 7.361], [8.202, 0.136, 5.989], [4.425, 3.103, 7.258], [7.179, 9.641, 5.177], [0.771, 4.534, 8.071], [8.822, 2.155, 8.217], [4.677, 1.736, 8.096], [6.001, 4.001, 9.637], [8.435, 2.931, 6.85], [4.445, 7.625, 14.79], [5.959, 2.755, 14.226], [3.112, 5.641, 11.209], [4.931, 3.189, 10.552], [1.352, 7.004, 6.103], [7.817, 1.752, 5.866], [5.42, 7.312, 5.015], [9.778, 3.491, 6.15], [4.011, 9.756, 11.462], [3.579, 0.453, 5.659], [0.187, 3.267, 10.36], [2.006, 3.444, 6.04], [3.805, 8.538, 10.457], [9.753, 10.49, 5.508], [1.272, 7.04, 7.736], [3.612, 7.176, 11.342], [5.799, 8.831, 5.581], [1.863, 2.139, 12.01], [2.869, 7.014, 5.554], [4.113, 4.369, 11.301], [7.788, 0.97, 8.632], [6.238, 1.427, 8.42], [0.658, 9.84, 6.004], [8.507, 4.574, 9.654], [2.009, 0.063, 5.45], [0.048, 6.062, 9.999], [0.725, 9.852, 7.613], [10.441, 8.824, 9.8], [10.174, 10.704, 14.204], [3.978, 0.544, 7.238], [3.627, 3.347, 5.862], [10.1, 7.592, 10.769], [2.516, 8.924, 9.485], [5.976, 8.555, 7.174], [4.214, 4.76, 5.263], [7.401, 4.099, 7.373], [0.431, 7.649, 12.099], [8.509, 7.396, 10.906], [4.09, 2.178, 9.567], [9.747, 4.544, 10.638], [1.26, 5.851, 8.828], [8.525, 0.461, 11.677], [5.604, 0.263, 13.526], [1.15, 9.738, 9.175], [9.402, 4.786, 12.141], [4.566, 9.791, 5.099], [4.319, 6.324, 5.759], [6.292, 7.665, 12.623], [2.581, 5.589, 9.646], [6.825, 4.935, 21.253], [9.412, 3.182, 22.352], [4.162, 10.184, 22.344], [0.189, 9.187, 15.29], [9.414, 10.182, 22.349], [8.266, 1.436, 22.777], [5.416, 6.683, 20.769], [2.694, 6.684, 20.964], [1.578, 4.935, 21.256], [5.527, 6.575, 18.61], [4.368, 4.978, 18.066], [0.491, 3.316, 18.437], [9.412, 6.681, 22.351], [5.456, 4.938, 22.728], [1.308, 8.453, 19.175], [5.427, 4.933, 15.368], [0.206, 8.437, 22.718], [2.572, 5.906, 16.378], [1.772, 8.157, 14.33], [1.579, 8.436, 21.248], [0.288, 5.718, 14.422], [8.264, 4.935, 22.78], [4.215, 2.566, 17.085], [0.205, 4.93, 22.726], [9.285, 2.382, 18.289], [1.337, 1.46, 19.05], [2.768, 1.105, 16.659], [3.02, 7.851, 16.306], [3.556, 10.756, 18.251], [6.828, 8.43, 21.25], [1.014, 7.932, 16.798], [2.691, 3.187, 20.968], [6.787, 3.181, 17.115], [0.167, 2.938, 14.343], [6.401, 1.403, 19.036], [0.167, 3.177, 20.77], [5.494, 3.338, 18.611], [7.946, 6.681, 20.958], [6.58, 8.38, 19.144], [5.413, 3.193, 20.768], [6.829, 1.435, 21.25], [2.691, 10.186, 20.956], [0.458, 10.186, 18.653], [5.455, 1.436, 22.717], [7.861, 1.389, 17.438], [5.276, 9.988, 18.617], [8.265, 8.428, 22.777], [1.371, 4.979, 19.198], [7.941, 3.187, 20.963], [3.015, 8.439, 22.775], [0.962, 10.567, 16.681], [4.162, 3.186, 22.354], [4.198, 8.039, 17.972], [1.576, 1.435, 21.25], [2.018, 5.5, 12.344], [3.015, 1.433, 22.776], [8.9, 8.592, 15.735], [0.164, 10.186, 20.764], [5.456, 8.435, 22.721], [7.99, 8.496, 17.455], [3.686, 4.308, 16.141], [3.015, 4.938, 22.785], [4.164, 6.686, 22.354], [0.475, 6.637, 18.33], [5.414, 10.181, 20.761], [8.278, 9.512, 12.276], [9.173, 7.262, 18.396], [0.013, 4.891, 17.066], [0.171, 6.68, 20.771], [7.868, 1.502, 12.823], [0.205, 1.43, 22.724], [7.938, 10.182, 20.968], [3.764, 9.904, 13.66], [1.842, 2.571, 13.689], [0.826, 4.338, 15.526], [7.964, 4.802, 14.694], [6.594, 7.026, 16.886], [1.284, 6.736, 13.338], [6.986, 3.539, 15.388], [8.222, 2.02, 15.513], [2.464, 3.972, 14.564], [3.546, 9.835, 15.823], [1.666, 3.001, 16.747], [6.634, 4.935, 19.17], [7.929, 0.572, 10.182], [9.188, 5.511, 13.716], [2.798, 1.256, 14.434], [6.605, 10.149, 17.124], [8.621, 7.151, 13.497], [1.181, 0.762, 9.758], [6.295, 6.726, 14.746], [9.388, 1.715, 14.273], [9.044, 10.191, 18.108]]}, "run_times": ["melt and quench of 2 cells with the learned potential PET-MAD, 64 runs (165 atoms): 3,810 to 7,407 s each on 4 vCPUs (AMD EPYC).", "r²SCAN relaxation, 127 runs (165 atoms): 298 to 1,766 s each on 16 vCPUs (AMD EPYC, Intel Xeon).", "HSE06 single point, 4 runs (165 atoms): 636 to 881 s each on 16 vCPUs (AMD EPYC, Intel Xeon)."]}